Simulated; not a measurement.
{"formula": "NaErSe2", "space_group": "R-3m", "property": "surface energy and band edges", "of": {"face": "(0 0 0 1)", "termination": "half a plane of Na, with Se at 1.88 Å beneath it as cut"}, "method": {"name": "r²SCAN on a slab, with HSE06 for the band edges that are marked so", "program": "our DFT code", "known_error": "In our tests on ten faces, ionisation energies were on average 0.4 eV off in HSE06 and 0.8 in r²SCAN, and up to 1.1 and 1.7 too low (MgO), and seven faces' affinities 0.3 and 0.4 eV off on average, and up to 0.9 and 1.2; the surface energy is untested."}, "notes": ["The cut leaves half of one plane on each side, and a face that ends in a whole plane can have very different values.", "The cut breaks 20.7 Na–Se (3.01 Å) bonds per nm², for the two new faces together.", "The band edges leave out the 4f levels of Er, which may really lie in the gap and set the ionisation energy or the affinity.", "The slab is bare and stoichiometric. A learned potential (PET-OMat) chose its cut and starting positions, from which r²SCAN relaxed it, with its middle held. A reconstruction may have been missed.", "The remaining notes are on the crystal's structure and ground state.", "Er is calculated as trivalent, with its 4f electrons held in the core, so their moment and levels are left out. Its PAW file is pslibrary's, regenerated with an added f projector that was set by agreement with VASP.", "The gap in r²SCAN is usually too narrow, but the 4f levels that are left out, above all Pr's and Tb's, can really lie inside a wide gap, and make the real one narrower still."], "structure": {"cell": {"a": 4.087, "c": 20.746}, "sites": [["Na", "3a", 0, 0, 0], ["Er", "3b", 0, 0, 0.5], ["Se", "6c", 0, 0, 0.2429]], "relaxed_in": "r²SCAN", "starting_structure": "a calculated one from the Materials Project", "slab": {"atoms": 24, "thickness_A": 20.7, "surface_cell": {"a": 4.09, "b": 7.08, "gamma": 90.0}}}, "values": {"surface_energy_J_per_m2": 0.51, "ionisation_energy_eV": 3.22, "electron_affinity_eV": 0.92, "ionisation_energy_hse06_eV": 3.52, "electron_affinity_hse06_eV": 0.81, "gap_at_face_eV": 2.3, "tensile_surface_stress_averaged_over_directions_N_per_m": -0.5, "outer_atoms_move_out_from_slab_middle_A": {"Na": -0.47}}, "ground_state": {"method": "r²SCAN", "program": "our DFT code", "energy_above_hull_meV_per_atom": 0, "magnetic_order_without_4f_moments": "none"}, "run_times": {"this_property": ["The learned potential PET-OMat, first guess at the structure, which DFT may not use (4 atoms): 10 s on 4 vCPUs (AMD EPYC).", "The learned potential PET-OMat, screening and relaxations of candidate slabs, 3 runs (at most 128 atoms): from 18 s (1 face) to 2.2 min (13 faces) on 16 vCPUs (AMD EPYC), summing to 3.1 min.", "Our DFT code, r²SCAN relaxation in a fixed cell, 6 runs (cell with vacuum): from 12 s (16 atoms, 12 k-points, 5 steps) to 42 s (48 atoms, 6 k-points, 6 steps) on 16 vCPUs (AMD EPYC), summing to 2.0 min.", "Our DFT code, r²SCAN single point, 10 runs: from 8 s (4 atoms, 135 k-points) to 39 s (20 atoms, 15 k-points, cell with vacuum) on 4 vCPUs (AMD EPYC), summing to 3.7 min.", "Our DFT code, r²SCAN single point, 2 runs (9 k-points, cell with vacuum): 17 s (32 atoms) and 30 s (48 atoms) on 16 vCPUs (AMD EPYC).", "Our DFT code, r²SCAN single point with band energies, 3 runs (cell with vacuum): from 24 s (24 atoms, 15 k-points, bands at 26 k-points) to 53 s (48 atoms, 9 k-points, bands at 20 k-points) on 16 vCPUs (AMD EPYC), summing to 1.8 min.", "Our DFT code, r²SCAN single point with band energies, 2 runs (4 atoms, bands at 1 k-point): 5 s (108 k-points) and 5 s (64 k-points) on 4 vCPUs (AMD EPYC).", "Our DFT code, HSE06 single point, 4 runs: from 13 s (4 atoms, 108 k-points) to 21 min (32 atoms, 4 k-points, cell with vacuum) on 16 vCPUs (AMD EPYC), summing to 27 min.", "Together these used 9.6 vCPU-hours.", "These runs were for 3 cuts of its faces together."]}}